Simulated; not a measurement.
{"formula": "CaAl2Si3O10·3H2O", "space_group": "Cc", "property": "orbital make-up of the electronic states", "method": {"name": "r²SCAN, with Löwdin's projections of the states", "program": "our DFT code", "known_error": "In our tests on 61 crystals, our DFT code and VASP agreed within 0.05 eV on a centre and 1 point on a share nine times in ten, but another choice of orbitals often changes a share by 10 to 60% of itself, and typically moves a centre by 0.1 eV, or by 0.3 for an early metal's d and 0.7 for a metal's p."}, "notes": ["Our DFT code projects the states on free atoms' orbitals, made orthogonal by Löwdin's method, and our own script averages over energy, so counts and shares are approximate.", "A shell's centre is the mean energy of the middle 80% of its filled states, over all its element's atoms, and its marks are the means around their 10% and 90% points. Its count includes its share of the bonds, so a formally empty shell has one too.", "What a shell has below the lowest energy that is counted, as in the 2s bands of N, O and F, is left out, so its count can be short.", "Energies are from the valence-band top, and states are counted down to −12 eV. A shell may have gaps between its marks, so its centre is a mean and needn't be a level. Weight in a distant band can pull a mark far out, and the centre too.", "The shares of the highest filled and the lowest empty state are means over any states that are degenerate with them. Those within 0.3 eV can differ, since a flatter band nearby can outweigh that state.", "The empty d shell of Ca is projected on for the shares, and not for the counts.", "The d shell of Ca is wide enough to take in part of the neighbours' states, so its weight in the filled states can be too high.", "The remaining notes are on the crystal's structure and ground state.", "The gap in r²SCAN is typically 20 to 30% too narrow, by our tests."], "caution": "Some of these results are doubtful; see the notes after them.", "structure": {"cell": {"a": 6.511, "b": 18.958, "c": 9.772, "beta": 109.06}, "sites": [["Ca", "4a", 0.0009, 0.1074, -0.0008], ["Al", "4a", 0.1884, 0.0327, 0.3822], ["Al", "4a", 0.2746, 0.2121, 0.5457], ["H", "4a", 0.0274, 0.3943, 0.3194], ["H", "4a", 0.0752, 0.4685, 0.3937], ["H", "4a", 0.3409, 0.3078, 0.2192], ["H", "4a", 0.3701, 0.2014, 0.9905], ["H", "4a", 0.4582, 0.1597, 0.1353], ["H", "4a", 0.4389, 0.2551, 0.3512], ["Si", "4a", 0.0811, 0.0824, 0.6479], ["Si", "4a", 0.109, 0.3798, 0.9449], ["Si", "4a", 0.4008, 0.3329, 0.7774], ["O", "4a", 0.0226, 0.2186, 0.4091], ["O", "4a", 0.0455, 0.0989, 0.2636], ["O", "4a", 0.1118, 0.0211, 0.5383], ["O", "4a", 0.1138, 0.0503, 0.8066], ["O", "4a", 0.1409, 0.4228, 0.3854], ["O", "4a", 0.1753, 0.3621, 0.7999], ["O", "4a", 0.2543, 0.145, 0.6629], ["O", "4a", 0.3253, 0.1729, 0.0585], ["O", "4a", 0.3313, 0.3887, 0.081], ["O", "4a", 0.3387, 0.2959, 0.6208], ["O", "4a", 0.4112, 0.3045, 0.3224], ["O", "4a", 0.4652, 0.049, 0.4179], ["O", "4a", 0.4766, 0.1867, 0.4738]], "relaxed_in": "r²SCAN", "starting_structure": "a measured one from the Crystallography Open Database"}, "values": {"filled_shells": {"Al 3p": {"electrons_per_atom": 0.7, "centre_eV": -3.25, "lower_mark_eV": -5.2, "upper_mark_eV": -1.2}, "H 1s": {"electrons_per_atom": 0.3, "centre_eV": -6.27, "lower_mark_eV": -7.0, "upper_mark_eV": -3.4}, "Si 3p": {"electrons_per_atom": 0.9, "centre_eV": -3.96, "lower_mark_eV": -6.0, "upper_mark_eV": -1.7}, "O 2p": {"electrons_per_atom": 5.2, "centre_eV": -2.42, "lower_mark_eV": -6.1, "upper_mark_eV": -0.4}}, "shares_within_0.3_eV_of_the_valence_band_top_percent": {"O 2p": 98, "the rest": 1}, "shares_within_0.3_eV_of_the_conduction_band_bottom_percent": {"H 1s": 15, "O 2p": 3, "Al 3p": 2, "Si 3p": 1, "the rest": 78}, "shares_of_the_highest_filled_state_percent": {"O 2p": 98, "the rest": 1}, "shares_of_the_lowest_empty_state_percent": {"H 1s": 16, "O 2p": 1, "Al 3p": 1, "Si 3p": 1, "the rest": 82}}, "ground_state": {"method": "r²SCAN", "program": "our DFT code", "energy_above_hull_meV_per_atom": 8, "magnetic_order": "none"}, "notes_on_the_results": {"notes": ["The rest of the states lies in shells that aren't named, such as most elements' outer s, or in no orbital, as between the atoms. At the conduction-band bottom it is so large that the named shells are a poor description. Most metals' empty p shells aren't projected on, so their neighbours' counts and shares take in part of that weight."]}, "run_times": {"this_property": ["Our DFT code, r²SCAN single point with density of states, 2 runs (50 atoms, 75 k-points, 600-point k-mesh for the density of states): 4.3 to 4.6 min each on 16 vCPUs (AMD EPYC).", "Of these, the runs added for the analysis of the shells (methods run: r²SCAN) used 73 vCPU-minutes.", "Of these, the runs added for the analysis of the band edges (methods run: r²SCAN) used 68 vCPU-minutes.", "A calculation may also rest on runs that weren't added for it."]}}